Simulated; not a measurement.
{"material": "amorphous Sn₆₄Zr₃₀Zn₆ oxide", "nominal_atomic_percent": {"O": 65.99, "Sn": 21.77, "Zn": 2.04, "Zr": 10.2}, "how_its_cells_were_made": "The learned potential PET-MAD-S 1.6 cooled 6 melts of about 98 atoms (starting temperature 3500 to 4200 K) at 82 to 230 K/ps, with its pressure corrected to DFT's, to 45% of their starting temperature, and then to 300 K in a few ps. VASP, in r²SCAN+rVV10 without spin, then relaxed each glass's atoms and volume at 0 K. Springs kept the hot anions from pairing. So fast a quench leaves more disorder than a real glass has, and the composition may really crystallise or unmix.", "cell": "Number 3 of 6. One cell's values scatter about the glass's.", "atoms_in_the_cell": {"O": 66, "Sn": 22, "Zn": 2, "Zr": 10}, "structure": {"method": "A learned potential's quench, last relaxed in r²SCAN+rVV10 by our DFT code.", "cubic_cell_side_angstrom": 10.86, "positions_angstrom": {"O": [[8.14, 10.74, 10.86], [7.24, 3.6, 7.45], [3.07, 6.5, 7.39], [5.67, 6.06, 6.9], [0.17, 6.3, 0.03], [6.35, 10.34, 3.22], [8.22, 7.74, 8.14], [3.82, 6.6, 4.55], [9.5, 7.12, 5.6], [4.91, 7.96, 8.37], [3.72, 6.7, 10.47], [8.08, 7.87, 2.12], [6.4, 5.74, 9.9], [0.51, 10.45, 3.99], [10.63, 4.42, 8.05], [3.28, 9.47, 0.83], [8.82, 2.47, 1.61], [10.55, 7.17, 3.14], [0.53, 1.38, 1.27], [8.37, 9.35, 4.49], [3.65, 9.52, 6.48], [3.98, 1.62, 7.74], [3.29, 3.62, 3.61], [9.15, 4.09, 4.76], [1.35, 8.31, 5.17], [10.05, 1.71, 9.69], [1.38, 10.66, 6.79], [1.61, 1.32, 8.77], [2.48, 3.77, 7.01], [3.35, 2.12, 10.67], [6.4, 2.32, 2.96], [1.1, 5.16, 5.3], [0.26, 7.01, 8.2], [6.1, 0.97, 5.59], [5.45, 8.01, 2.12], [0.2, 2.37, 6.21], [5.9, 5.4, 2.1], [3.79, 1.17, 2.53], [0.09, 9.0, 0.39], [7.26, 10.28, 7.56], [8.58, 5.47, 7.31], [0.95, 3.87, 0.8], [6.44, 1.81, 8.98], [5.08, 3.41, 5.52], [4.55, 10.58, 9.35], [2.33, 9.15, 9.1], [8.63, 1.18, 4.06], [6.38, 3.05, 0.36], [2.18, 4.8, 9.34], [8.79, 4.35, 10.09], [7.31, 6.4, 4.43], [6.17, 8.37, 5.68], [2.34, 6.4, 2.27], [3.8, 9.46, 3.9], [9.96, 10.02, 9.02], [5.79, 0.24, 0.98], [0.95, 2.6, 3.44], [8.69, 5.21, 2.08], [3.42, 4.31, 1.21], [8.62, 7.33, 10.59], [4.77, 3.93, 8.78], [9.82, 10.24, 6.35], [6.2, 8.6, 10.47], [9.45, 10.65, 2.06], [2.96, 1.39, 5.09], [8.81, 1.61, 7.01]], "Sn": [[9.96, 7.52, 1.25], [10.11, 3.15, 0.17], [7.46, 6.89, 6.46], [9.2, 5.87, 3.97], [4.37, 7.64, 6.29], [10.3, 8.87, 4.98], [7.99, 0.14, 5.78], [2.06, 5.62, 0.36], [7.23, 3.84, 2.03], [4.53, 10.01, 2.19], [4.03, 5.45, 2.9], [10.44, 1.16, 3.2], [4.08, 8.72, 10.07], [2.83, 2.95, 8.82], [2.97, 10.72, 8.03], [4.64, 5.95, 8.71], [4.76, 2.01, 4.18], [1.81, 3.15, 5.22], [5.73, 2.34, 7.06], [6.9, 3.82, 9.43], [5.15, 1.34, 10.39], [1.37, 5.48, 7.37]], "Zn": [[1.73, 6.73, 4.15], [0.55, 8.6, 9.26]], "Zr": [[6.72, 7.07, 0.72], [9.47, 6.17, 8.97], [6.75, 8.34, 3.7], [9.29, 3.59, 6.66], [7.76, 9.44, 9.16], [10.66, 0.81, 7.64], [10.17, 10.86, 0.11], [2.36, 10.21, 4.98], [2.41, 2.58, 1.76], [7.58, 0.61, 2.04]]}}, "density": {"method": "The volume that VASP's r²SCAN+rVV10 gave after the learned potential's quench.", "known_error": "It was 4% from the measured density (root mean square) in 45 oxide glasses and dense films.", "g_per_cm3": 6.11}, "thermal_conductivity": {"method": "Calculated by the harmonic theory of Allen and Feldman, in r²SCAN+rVV10 without spin, by our plane-wave PAW DFT code. That relaxed the cell's atoms again at its volume, to 0.003 eV/Å, and found its force constants by perturbation theory, at 500 eV and Γ. They were interpolated to 4×4×4 wavevectors, with the long-ranged forces of the Born charges. A mode's diffusivity sums its couplings to the others by the heat flux, and we gave that sum's delta function a Gaussian's standard deviation of 1.1 meV, which is four spacings of the lower half of the modes. The modes have Bose–Einstein statistics, and the structure is frozen at every temperature. Anharmonicity, the long free paths of sound waves, any electrons' heat and a film's interfaces are left out.", "known_error": "It usually reads low, and it failed its check on films. For about 55 bulk oxide glasses at room temperature, it gave a median 0.8 of the measured value, and 0.65 to 1.1 for eight in ten. About a quarter of those were measured as diffusivities, which we multiplied by our own heat capacities. For 19 oxide and nitride films the median was 0.8 too, but that range was 0.5 to 1.6, and it predicted the changes between one laboratory's films no better than assuming none. In–Zn and In–Ga–Zn oxides read 0.45 to 0.75, and no oxide of Hf or Zr could be checked. Other temperatures are nearly unchecked, and the cold values can be much lower still, as Si₃N₄'s was at 100 K.", "at_300_k_w_per_m_k": 0.85, "along_x_y_and_z_at_300_k_w_per_m_k": [0.794, 0.836, 0.919], "by_temperature_w_per_m_k": {"100 K": 0.436, "150 K": 0.595, "200 K": 0.71, "250 K": 0.792, "300 K": 0.85, "400 K": 0.922, "500 K": 0.962, "600 K": 0.986}}, "dielectric_response": {"method": "Perturbation theory in r²SCAN+rVV10 by our DFT code, on a shifted 2×2×2 mesh, with the ions' part from the harmonic modes at Γ. One soft mode can dominate that part in a cell.", "known_error": "These weren't themselves checked against measurements. In 356 oxide cells both constants were a median 2% above those of a method in VASP, whose static constant erred by about 25% against measured oxides. That one was 1.6 to 1.8 times too high for five of nine films with much La or Zr, and only 0.4 to 0.6 of the four highest measured constants, those of Nb₂O₅, SrTa₂O₆, LaLuO₃ and a bismuth borate.", "electronic_dielectric_constant": 4.33, "static_dielectric_constant": 14.8, "mean_born_charges_e": {"O": -2.2, "Sn": 4.14, "Zn": 2.25, "Zr": 4.95}}, "notes_on_the_results": {"remarks": ["1 of the 6 melts showed Bragg peaks at first, and ended amorphous only when cooled again, faster."]}, "run_times": ["r²SCAN+rVV10 relaxation, perturbation theory with a field and Allen–Feldman sums in our DFT code (100 atoms): 607 s on 16 vCPUs (AMD EPYC)."]}